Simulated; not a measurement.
{"formula": "WTe2", "space_group": "C2/m", "property": "optical response and colour of a metal", "method": {"name": "r²SCAN+rVV10", "program": "dft", "known_error": "In our tests on 21 metals, its reflectance near 633 nm missed the measured one by 4 percentage points in the median, but by 19 to 28 in copper, TiN and AuAl₂, and in an earlier test by 38 in VN."}, "notes": ["The spectrum is that of independent particles, without local fields or spin–orbit coupling. The free electrons' damping isn't calculated, but taken as 0.1 eV. The transitions between bands are smeared by 0.1 eV, and their lifetimes, which would smooth peaks and dips, are left out.", "A reflectance is a flat surface's at normal incidence, and the colour is that of its mirror reflection in daylight. They and ε are means over polarisations. The film is free-standing and has that mean ε, and the sunlight is AM1.5G. The sphere is far smaller than the wavelength, and a value for a range is a mean over photon energy. The dip is the lowest clear local minimum from 390 to 750 nm, and its place is only rough.", "Local fields would change ε most for light polarised perpendicular to its layers."], "caution": "The crystal's structure or ground state is in some doubt; see the notes after the results.", "structure": {"cell": {"a": 14.797, "b": 3.494, "c": 6.281, "beta": 102.77}, "sites": [["W", "4i", 0.243, 0, 0.3185], ["Te", "4i", 0.1488, 0, 0.8745], ["Te", "4i", 0.3938, 0, 0.6567]], "relaxed_in": "r²SCAN+rVV10", "starting_structure": "a calculated one from the Alexandria database"}, "values": {"unscreened_plasma_energy_of_free_electrons_eV": null, "polarisation_of_plasmon_and_onset": "none, as they are those of the mean ε", "lowest_plasmon_eV": null, "interband_onset_eV": null, "reflectance_percent": {"450 nm": 41, "550 nm": 38, "633 nm": 36, "650 nm": 35}, "permittivity_at_633_nm": {"ε1": 13, "ε2": 6.6}, "dip_in_reflectance": {"wavelength_nm": 690, "reflectance_percent": 34}, "interband_ε2": {"0.5 eV": 13, "0.75 eV": 11, "1 eV": 10, "1.25 eV": 9.3, "1.5 eV": 9.3, "2 eV": 6.8, "3 eV": 12, "5 eV": 13}, "colour_CIELAB": {"L*": 68, "a*": -1, "b*": -3, "C*": 3}, "sunlight_absorbed_by_an_opaque_piece_percent": 61, "daylight_through_a_10_nm_film_percent": 38, "width_of_hyperbolic_range_eV": 0.0, "absorption_of_a_small_sphere_in_water_um2_per_um3": {"400 to 700 nm": 6.4, "700 to 1350 nm": 3.4}, "mean_interband_ε2_from_800_to_2500_nm": 10}, "ground_state": {"method": "r²SCAN+rVV10", "program": "dft", "energy_above_hull_meV_per_atom": 0, "magnetic_order": "none"}, "notes_on_the_results": {"notes": ["In this method it is a semimetal, whose few free carriers depend on how the Fermi level is smeared. Their plasma energy comes out about 0.8 eV (0.9 along b, 0.9 along c and 0.3 perpendicular to the bc plane), which is too rough to count as a value, and the plasmon gets none either.", "Up to 8 eV, the mean ε₂ of the transitions between bands has a local peak of 16 at 3.5 eV. It is already over 1 at 0.3 eV, the lowest energy that is looked at, so no onset is given.", "At 633 nm, depending on the polarisation, the reflectance runs from 33 to 40%, a contrast of 7 points.", "Between 0.5 and 5 eV, a small sphere of it in water absorbs with its most prominent peak at 1.68 eV, where its cross-section for each volume is 5.4 μm² per μm³ and ε is 4.9 + 9.9i for the polarisation that absorbs most. By 5 eV that cross-section has risen further, to 34. The sphere's plasmon needs ε₁ near −3.5 and a small ε₂.", "From 4.27 eV to 5.91 eV, ε₁ is negative for one polarisation and positive for another, and that is the widest of several such stretches. But to count as hyperbolic it has to be larger in size than ε₂ in both, and no such range is 0.05 eV wide. Within that stretch it comes nearest at 5.38 eV, where ε is −3.7 + 11i along b and 4.1 + 13i along a.", "The remaining notes are on the crystal's structure and ground state.", "The ground state's bands, in r²SCAN+rVV10, touch or overlap only slightly, and that functional can close a real gap."]}, "run_times": {"this_property": ["r²SCAN+rVV10 single point with independent-particle optics (6 atoms, 392 k-points, 54 empty bands): 39 min on 4 vCPUs (AMD EPYC)."]}}